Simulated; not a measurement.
{"formula": "Mg2HfZn6", "space_group": "Immm", "property": "plasma frequency and Fermi velocity", "method": {"name": "r²SCAN", "program": "The DFT code and BoltzTraP2 26.3.1", "known_error": "In our tests on 28 metals, its plasma frequencies missed the measured ones by 13% in the median and were mostly too high, most of all in the magnets Fe and FeSn, at 1.7 and 2.6 times the measured."}, "notes": ["BoltzTraP2 interpolated the bands from 1773 irreducible k-points. The sums over the Fermi surface are at 300 K, without spin–orbit coupling. The plasma frequency is Drude's, unscreened. All electrons are taken to have one mean free path λ, which isn't calculated. Correlations that make electrons heavier are left out."], "structure": {"cell": {"a": 2.949, "b": 7.517, "c": 13.326}, "sites": [["Mg", "4i", 0, 0, 0.3542], ["Hf", "2b", 0, 0.5, 0.5], ["Zn", "4g", 0, 0.3269, 0], ["Zn", "8l", 0, 0.1732, 0.1721]], "relaxed_in": "r²SCAN", "starting_structure": "a calculated one from the Alexandria database"}, "values": {"plasma_frequency_eV": 5.66, "rms_fermi_velocity_1e5_m_per_s": 7.87, "resistivity_times_mean_free_path_1e-16_ohm_m2": 12.9, "lowest_plasma_frequency_eV": 4.83, "highest_plasma_frequency_eV": 6.87, "resistivity_times_mean_free_path_along_best_axis_1e-16_ohm_m2": 8.62, "resistivity_times_mean_free_path_along_worst_axis_1e-16_ohm_m2": 17.5}, "ground_state": {"method": "r²SCAN", "program": "dft", "energy_above_hull_meV_per_atom": 113, "magnetic_order": "none"}, "notes_on_the_results": {"notes": ["The plasma frequency is 6.87 eV along a, 5.05 along c and 4.83 along b, with a root mean square of 5.66. On their own k-mesh, these sums have 0.32 states per eV and atom at the Fermi level.", "The resistivity times λ is 8.62 × 10⁻¹⁶ Ω m² along a, 16.8 along b and 17.5 along c, with a harmonic mean of 12.9."]}, "run_times": {"this_property": ["r²SCAN single point with band energies (9 atoms, 320 k-points, bands at 96 k-points): 29 s on 4 vCPUs (Intel Xeon).", "r²SCAN single point with band energies, 6 runs (9 atoms, 320 k-points): from 12 s to 35 s (both of those: bands at 320 k-points) on 16 vCPUs, summing to 1.9 min.", "BoltzTraP2, band interpolation and Boltzmann transport, 4 runs (9 atoms, 6 bands): from 13 s (250 irreducible k-points) to 30 s (1,773 irreducible k-points) on 4 vCPUs (Intel Xeon), summing to 71 s.", "Together these used 38 vCPU-minutes."]}}